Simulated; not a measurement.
{"material": "amorphous Ga₀.₈Sn₀.₂O₁.₆ on GaN", "family": "amorphous insulators on GaN and silicon carbide", "design": {"channel": "GaN", "host": "Ga", "guest": "Sn", "share": 0.2, "nitrogen": 0}, "what": "one periodic stack of amorphous Ga₀.₈Sn₀.₂O₁.₆ and GaN(0001), with two interfaces", "formula": "Ga160Sn10H18N120O89", "method": "Quenched from the melt with the learned potential PET-MAD, and partly relaxed in r²SCAN with the channel's inner planes held. The barriers use this stack's line-up, HSE06 edges for the channel, and dielectric-dependent PBE0 edges for the vibrating glass. The channel is two mirrored halves, whose backs are capped with hydrogen and face each other across a gap.", "check_against_measurements": {"summary": "Barriers for holes were compared with 18 photoemission values from three groups, mostly of simple oxides on GaN. A change of insulator within one group's values was 0.63 eV off, against 1.03 eV for predicting no change, but among the metal oxides alone it was hardly better than predicting no change. Barriers for electrons failed the same check (1.6 eV off, no better than no change), and oxynitrides, the interface's own dipole and the other properties are unchecked.", "properties": {"barrier for holes": {"bar": "missed, with an error in a change of 0.63 eV, where 0.5 was allowed and predicting no change gives 1.03", "least_change_taken_as_resolved": "0.65 eV"}}, "failed": {"barrier for electrons": "an error in a change of 1.63 eV, against a bar of 0.50 and 1.60 for predicting no change"}}, "known_limit": "Against 12 measured cases on GaN and SiC, ten of this method's conduction edges were within about 0.8 eV, as often high as low. MgO's was about 3 eV too low, and that of an oxide of Al and Ti 1.5 eV too high. So a change in the barrier for electrons between insulators was no better than predicting none.", "caveats": ["By our own rule, a cell is partly crystallised if its cations' strongest Bragg peak is over half a perfect crystal's. Glassy ones have 0.15 to 0.4 of it, and some lie between.", "The hybrid's gaps of these glasses can miss those of real films by about 2 eV either way. Silica's is 9.9 eV against a measured 8.9 (Afanas'ev and Stesmans, 2000), and MgO's barriers on GaN are 2.3 eV for holes and 0.1 for electrons, against a measured 1.2 and 2.8 (Supardan and colleagues, 2019)."], "against_photoemission": "This very pair wasn't compared. In the check's Ga₂O₃ on GaN, the insulator's conduction edge over the channel's valence edge is 0.38 eV below one group's measured value, and the barrier for holes is within 0.1 eV of one group's measured value. This design may miss by another amount.", "quench_ps": 14.1, "partly_crystallised": false, "strongest_bragg_peak_of_the_cations": 0.374, "barriers_ev": {"electrons": 0.143, "holes": 0.856}, "r2scan_gap_at_one_k_point_ev": 2.041, "largest_force_left_ev_angstrom": 0.131, "structure_from_learned_potential": {"lattice_angstrom": [[9.567, 5.524, 0.0], [-9.567, 5.524, 0.0], [0.0, 0.0, 48.167]], "sites_fractional": [["Ga", 0.0026, 0.4995, 0.5817], ["Ga", 0.1699, 0.8318, 0.5822], ["Ga", 0.0012, 1.0, 0.5822], ["Ga", 0.1677, 0.3297, 0.5821], ["Ga", 0.3347, 0.664, 0.5827], ["Ga", 0.3325, 0.1646, 0.5839], ["Ga", 0.4986, 0.4989, 0.5814], ["Ga", 0.6672, 0.8328, 0.5811], ["Ga", 0.5006, 0.9965, 0.5835], ["Ga", 0.6692, 0.3334, 0.5822], ["Ga", 0.8357, 0.6653, 0.581], ["Ga", 0.833, 0.1635, 0.5813], ["N", 0.1693, 0.6655, 0.569], ["N", 0.3359, 0.0005, 0.57], ["N", 0.1676, 0.1645, 0.5688], ["N", 0.3316, 0.4978, 0.5687], ["N", 0.499, 0.8303, 0.5687], ["N", 0.4998, 0.331, 0.5699], ["N", 0.6674, 0.6651, 0.5688], ["N", 0.8345, 0.9983, 0.5685], ["N", 0.6654, 0.1642, 0.5694], ["N", 0.8364, 0.4991, 0.5683], ["N", 0.0036, 0.834, 0.5693], ["N", 0.0008, 0.3312, 0.5692], ["Ga", 0.1672, 0.6666, 0.5286], ["Ga", 0.3341, 0.0006, 0.5292], ["Ga", 0.167, 0.1664, 0.5286], ["Ga", 0.3329, 0.4999, 0.5284], ["Ga", 0.4995, 0.8329, 0.5286], ["Ga", 0.4997, 0.3326, 0.529], ["Ga", 0.6667, 0.6665, 0.5284], ["Ga", 0.8337, 0.9998, 0.5283], ["Ga", 0.666, 0.166, 0.5288], ["Ga", 0.8338, 0.4997, 0.5282], ["Ga", 0.0008, 0.8338, 0.5286], ["Ga", 0.0004, 0.3331, 0.5286], ["N", 0.0, 0.5, 0.5153], ["N", 0.1667, 0.8333, 0.5153], ["N", 0.0, 0.0, 0.5153], ["N", 0.1667, 0.3333, 0.5153], ["N", 0.3333, 0.6667, 0.5153], ["N", 0.3333, 0.1667, 0.5153], ["N", 0.5, 0.5, 0.5153], ["N", 0.6667, 0.8333, 0.5153], ["N", 0.5, 0.0, 0.5153], ["N", 0.6667, 0.3333, 0.5153], ["N", 0.8333, 0.6667, 0.5153], ["N", 0.8333, 0.1667, 0.5153], ["Ga", 0.0, 0.5, 0.4747], ["Ga", 0.1667, 0.8333, 0.4747], ["Ga", 0.0, 0.0, 0.4747], ["Ga", 0.1667, 0.3333, 0.4747], ["Ga", 0.3333, 0.6667, 0.4747], ["Ga", 0.3333, 0.1667, 0.4747], ["Ga", 0.5, 0.5, 0.4747], ["Ga", 0.6667, 0.8333, 0.4747], ["Ga", 0.5, 0.0, 0.4747], ["Ga", 0.6667, 0.3333, 0.4747], ["Ga", 0.8333, 0.6667, 0.4747], ["Ga", 0.8333, 0.1667, 0.4747], ["N", 0.1667, 0.6667, 0.4614], ["N", 0.3333, 1.0, 0.4614], ["N", 0.1667, 0.1667, 0.4614], ["N", 0.3333, 0.5, 0.4614], ["N", 0.5, 0.8333, 0.4614], ["N", 0.5, 0.3333, 0.4614], ["N", 0.6667, 0.6667, 0.4614], ["N", 0.8333, 1.0, 0.4614], ["N", 0.6667, 0.1667, 0.4614], ["N", 0.8333, 0.5, 0.4614], ["N", 0.0, 0.8333, 0.4614], ["N", 1.0, 0.3333, 0.4614], ["Ga", 0.1667, 0.6667, 0.4207], ["Ga", 0.3333, 1.0, 0.4207], ["Ga", 0.1667, 0.1667, 0.4207], ["Ga", 0.3333, 0.5, 0.4207], ["Ga", 0.5, 0.8333, 0.4207], ["Ga", 0.5, 0.3333, 0.4207], ["Ga", 0.6667, 0.6667, 0.4207], ["Ga", 0.8333, 1.0, 0.4207], ["Ga", 0.6667, 0.1667, 0.4207], ["Ga", 0.8333, 0.5, 0.4207], ["Ga", 0.0, 0.8333, 0.4207], ["Ga", 1.0, 0.3333, 0.4207], ["N", 0.0, 0.5, 0.4075], ["N", 0.1667, 0.8333, 0.4075], ["N", 0.0, 0.0, 0.4075], ["N", 0.1667, 0.3333, 0.4075], ["N", 0.3333, 0.6667, 0.4075], ["N", 0.3333, 0.1667, 0.4075], ["N", 0.5, 0.5, 0.4075], ["N", 0.6667, 0.8333, 0.4075], ["N", 0.5, 0.0, 0.4075], ["N", 0.6667, 0.3333, 0.4075], ["N", 0.8333, 0.6667, 0.4075], ["N", 0.8333, 0.1667, 0.4075], ["Ga", 0.0, 0.5, 0.3668], ["Ga", 0.1667, 0.8333, 0.3668], ["Ga", 0.0, 0.0, 0.3668], ["Ga", 0.1667, 0.3333, 0.3668], ["Ga", 0.3333, 0.6667, 0.3668], ["Ga", 0.3333, 0.1667, 0.3668], ["Ga", 0.5, 0.5, 0.3668], ["Ga", 0.6667, 0.8333, 0.3668], ["Ga", 0.5, 0.0, 0.3668], ["Ga", 0.6667, 0.3333, 0.3668], ["Ga", 0.8333, 0.6667, 0.3668], ["Ga", 0.8333, 0.1667, 0.3668], ["N", 0.1667, 0.6667, 0.3535], ["N", 0.3333, 1.0, 0.3535], ["N", 0.1667, 0.1667, 0.3535], ["N", 0.3333, 0.5, 0.3535], ["N", 0.5, 0.8333, 0.3535], ["N", 0.5, 0.3333, 0.3535], ["N", 0.6667, 0.6667, 0.3535], ["N", 0.8333, 1.0, 0.3535], ["N", 0.6667, 0.1667, 0.3535], ["N", 0.8333, 0.5, 0.3535], ["N", 0.0, 0.8333, 0.3535], ["N", 1.0, 0.3333, 0.3535], ["H", 0.3333, 1.0, 0.3324], ["H", 0.1667, 0.1667, 0.3324], ["H", 0.3333, 0.5, 0.3324], ["H", 0.5, 0.8333, 0.3324], ["H", 0.6667, 0.6667, 0.3324], ["H", 0.6667, 0.1667, 0.3324], ["H", 0.8333, 0.5, 0.3324], ["H", 0.0, 0.8333, 0.3324], ["H", 1.0, 0.3333, 0.3324], ["Ga", 0.0037, 0.5053, 0.0014], ["Ga", 0.1706, 0.835, 0.9988], ["Ga", 0.998, 0.996, 0.0009], ["Ga", 0.1722, 0.3313, 0.9989], ["Ga", 0.3351, 0.6636, 0.9995], ["Ga", 0.334, 0.1642, 0.999], ["Ga", 0.5009, 0.4977, 0.0032], ["Ga", 0.6662, 0.8312, 0.0011], ["Ga", 0.5061, 0.9977, 0.9968], ["Ga", 0.6631, 0.3298, 0.0002], ["Ga", 0.8339, 0.6628, 0.0001], ["Ga", 0.8303, 0.1634, 0.0003], ["N", 0.1707, 0.6701, 0.0131], ["N", 0.3387, 1.0, 0.0116], ["N", 0.1668, 0.1631, 0.0129], ["N", 0.3321, 0.4962, 0.0142], ["N", 0.5003, 0.8315, 0.0134], ["N", 0.4968, 0.3281, 0.0143], ["N", 0.6702, 0.6664, 0.014], ["N", 0.8329, 0.9988, 0.0137], ["N", 0.6663, 0.1658, 0.0132], ["N", 0.8323, 0.4966, 0.0134], ["N", 0.0011, 0.8292, 0.0134], ["N", 0.0021, 0.3334, 0.0121], ["Ga", 0.1679, 0.668, 0.0537], ["Ga", 0.3347, 0.0001, 0.0527], ["Ga", 0.1673, 0.1668, 0.0535], ["Ga", 0.3324, 0.4995, 0.0541], ["Ga", 0.4998, 0.8336, 0.0535], ["Ga", 0.4992, 0.3318, 0.0542], ["Ga", 0.6677, 0.6673, 0.0543], ["Ga", 0.8334, 0.0, 0.054], ["Ga", 0.6659, 0.1659, 0.0535], ["Ga", 0.8328, 0.4994, 0.0539], ["Ga", 0.0005, 0.8324, 0.0537], ["Ga", 0.0006, 0.3331, 0.0532], ["N", 0.0, 0.5, 0.0672], ["N", 0.1667, 0.8333, 0.0672], ["N", 0.0, 0.0, 0.0672], ["N", 0.1667, 0.3333, 0.0672], ["N", 0.3333, 0.6667, 0.0672], ["N", 0.3333, 0.1667, 0.0672], ["N", 0.5, 0.5, 0.0672], ["N", 0.6667, 0.8333, 0.0672], ["N", 0.5, 0.0, 0.0672], ["N", 0.6667, 0.3333, 0.0672], ["N", 0.8333, 0.6667, 0.0672], ["N", 0.8333, 0.1667, 0.0672], ["Ga", 0.0, 0.5, 0.1078], ["Ga", 0.1667, 0.8333, 0.1078], ["Ga", 0.0, 0.0, 0.1078], ["Ga", 0.1667, 0.3333, 0.1078], ["Ga", 0.3333, 0.6667, 0.1078], ["Ga", 0.3333, 0.1667, 0.1078], ["Ga", 0.5, 0.5, 0.1078], ["Ga", 0.6667, 0.8333, 0.1078], ["Ga", 0.5, 0.0, 0.1078], ["Ga", 0.6667, 0.3333, 0.1078], ["Ga", 0.8333, 0.6667, 0.1078], ["Ga", 0.8333, 0.1667, 0.1078], ["N", 0.1667, 0.6667, 0.1211], ["N", 0.3333, 1.0, 0.1211], ["N", 0.1667, 0.1667, 0.1211], ["N", 0.3333, 0.5, 0.1211], ["N", 0.5, 0.8333, 0.1211], ["N", 0.5, 0.3333, 0.1211], ["N", 0.6667, 0.6667, 0.1211], ["N", 0.8333, 1.0, 0.1211], ["N", 0.6667, 0.1667, 0.1211], ["N", 0.8333, 0.5, 0.1211], ["N", 0.0, 0.8333, 0.1211], ["N", 1.0, 0.3333, 0.1211], ["Ga", 0.1667, 0.6667, 0.1618], ["Ga", 0.3333, 1.0, 0.1618], ["Ga", 0.1667, 0.1667, 0.1618], ["Ga", 0.3333, 0.5, 0.1618], ["Ga", 0.5, 0.8333, 0.1618], ["Ga", 0.5, 0.3333, 0.1618], ["Ga", 0.6667, 0.6667, 0.1618], ["Ga", 0.8333, 1.0, 0.1618], ["Ga", 0.6667, 0.1667, 0.1618], ["Ga", 0.8333, 0.5, 0.1618], ["Ga", 0.0, 0.8333, 0.1618], ["Ga", 1.0, 0.3333, 0.1618], ["N", 0.0, 0.5, 0.175], ["N", 0.1667, 0.8333, 0.175], ["N", 0.0, 0.0, 0.175], ["N", 0.1667, 0.3333, 0.175], ["N", 0.3333, 0.6667, 0.175], ["N", 0.3333, 0.1667, 0.175], ["N", 0.5, 0.5, 0.175], ["N", 0.6667, 0.8333, 0.175], ["N", 0.5, 0.0, 0.175], ["N", 0.6667, 0.3333, 0.175], ["N", 0.8333, 0.6667, 0.175], ["N", 0.8333, 0.1667, 0.175], ["Ga", 0.0, 0.5, 0.2157], ["Ga", 0.1667, 0.8333, 0.2157], ["Ga", 0.0, 0.0, 0.2157], ["Ga", 0.1667, 0.3333, 0.2157], ["Ga", 0.3333, 0.6667, 0.2157], ["Ga", 0.3333, 0.1667, 0.2157], ["Ga", 0.5, 0.5, 0.2157], ["Ga", 0.6667, 0.8333, 0.2157], ["Ga", 0.5, 0.0, 0.2157], ["Ga", 0.6667, 0.3333, 0.2157], ["Ga", 0.8333, 0.6667, 0.2157], ["Ga", 0.8333, 0.1667, 0.2157], ["N", 0.1667, 0.6667, 0.229], ["N", 0.3333, 1.0, 0.229], ["N", 0.1667, 0.1667, 0.229], ["N", 0.3333, 0.5, 0.229], ["N", 0.5, 0.8333, 0.229], ["N", 0.5, 0.3333, 0.229], ["N", 0.6667, 0.6667, 0.229], ["N", 0.8333, 1.0, 0.229], ["N", 0.6667, 0.1667, 0.229], ["N", 0.8333, 0.5, 0.229], ["N", 0.0, 0.8333, 0.229], ["N", 1.0, 0.3333, 0.229], ["H", 0.3333, 1.0, 0.2501], ["H", 0.1667, 0.1667, 0.2501], ["H", 0.3333, 0.5, 0.2501], ["H", 0.5, 0.8333, 0.2501], ["H", 0.6667, 0.6667, 0.2501], ["H", 0.6667, 0.1667, 0.2501], ["H", 0.8333, 0.5, 0.2501], ["H", 0.0, 0.8333, 0.2501], ["H", 1.0, 0.3333, 0.2501], ["Ga", 0.8698, 0.3332, 0.9001], ["O", 0.5619, 0.523, 0.8021], ["O", 0.5383, 0.0014, 0.96], ["O", 0.1738, 0.6583, 0.6627], ["Sn", 0.3916, 0.0458, 0.8383], ["Ga", 0.3413, 0.8302, 0.6427], ["O", 0.504, 0.8024, 0.9155], ["O", 0.32, 0.6421, 0.8571], ["Ga", 0.6684, 0.9935, 0.6418], ["O", 0.6336, 0.3379, 0.9627], ["Ga", 0.6634, 0.6561, 0.7339], ["O", 0.1982, 0.6991, 0.9045], ["Ga", 0.3701, 0.7782, 0.888], ["O", 0.2125, 0.8195, 0.7178], ["O", 0.2626, 0.1084, 0.8521], ["O", 0.6637, 0.8883, 0.8673], ["O", 0.6629, 0.6673, 0.9219], ["O", 0.5225, 0.3772, 0.6605], ["O", 0.8505, 0.5078, 0.6608], ["O", 0.9868, 0.9685, 0.9633], ["Ga", 0.7662, 0.435, 0.7453], ["Sn", 0.4843, 0.6439, 0.9411], ["Ga", 0.1848, 0.659, 0.7037], ["Ga", 0.3176, 0.4672, 0.8573], ["O", 0.5242, 0.9713, 0.7115], ["O", 0.4154, 0.4066, 0.715], ["O", 0.3368, 0.6546, 0.6221], ["O", 0.7202, 0.9956, 0.7724], ["O", 0.0275, 0.3434, 0.9156], ["O", 0.8342, 0.295, 0.8642], ["O", 0.2245, 0.5808, 0.7916], ["O", 0.6711, 0.8236, 0.9623], ["O", 0.951, 0.3734, 0.8142], ["O", 0.1685, 0.1337, 0.9145], ["O", 0.6952, 0.3564, 0.62], ["Ga", 0.1805, 0.997, 0.6452], ["O", 0.573, 0.3513, 0.7591], ["O", 0.7622, 0.6816, 0.8708], ["Ga", 0.8394, 0.8143, 0.9412], ["O", 0.3344, 0.6453, 0.9624], ["Sn", 0.3592, 0.0056, 0.7061], ["O", 0.6799, 0.6691, 0.6569], ["O", 0.8352, 0.9856, 0.6613], ["O", 0.1913, 0.3106, 0.8772], ["O", 0.0127, 0.8311, 0.6575], ["O", 0.0992, 0.4743, 0.7108], ["Ga", 0.9137, 0.9891, 0.828], ["O", 0.7021, 0.5246, 0.7176], ["O", 0.7064, 0.2747, 0.7933], ["O", 0.3505, 0.6471, 0.7086], ["O", 0.7097, 0.4607, 0.8294], ["Ga", 0.5207, 0.6698, 0.6402], ["O", 0.7756, 0.8023, 0.8189], ["O", 0.789, 0.7624, 0.7597], ["O", 0.8368, 0.1719, 0.9615], ["O", 0.3109, 0.1613, 0.6223], ["O", 0.3162, 0.9674, 0.6649], ["Ga", 0.2458, 0.2143, 0.81], ["O", 0.4861, 0.5005, 0.6197], ["O", 0.1667, 0.1491, 0.6653], ["O", 0.5017, 0.9683, 0.6214], ["O", 0.0066, 0.3199, 0.6589], ["Ga", 0.327, 0.72, 0.8207], ["O", 0.8078, 0.0815, 0.8278], ["O", 0.883, 0.4989, 0.9156], ["O", 0.1711, 0.3231, 0.6209], ["Sn", 0.6782, 0.0708, 0.8641], ["O", 0.3772, 0.4517, 0.9196], ["Ga", 0.1882, 0.3191, 0.9173], ["Ga", 0.7442, 0.4829, 0.9398], ["Ga", 0.4579, 0.3377, 0.9438], ["O", 0.9967, 0.002, 0.6209], ["Ga", 0.5544, 0.3825, 0.6975], ["O", 0.1738, 0.8502, 0.9599], ["O", 0.1505, 0.3198, 0.9603], ["O", 0.5119, 0.6433, 0.7563], ["Ga", 0.6075, 0.5449, 0.8922], ["Sn", 0.6701, 0.8034, 0.784], ["O", 0.9779, 0.3017, 0.764], ["Ga", 0.0138, 0.6685, 0.6443], ["Sn", 0.0659, 0.6852, 0.9321], ["O", 0.9842, 0.9526, 0.7095], ["O", 0.1821, 0.8251, 0.6208], ["O", 0.6006, 0.1653, 0.8408], ["O", 0.6684, 0.7948, 0.7089], ["Sn", 0.8361, 0.3285, 0.644], ["O", 0.4065, 0.195, 0.8078], ["O", 0.6674, 0.8349, 0.6196], ["Sn", 0.6762, 0.9908, 0.9359], ["Ga", 0.1351, 0.1179, 0.7058], ["Ga", 0.9673, 0.298, 0.7252], ["O", 0.5071, 0.8179, 0.662], ["O", 0.2987, 0.3213, 0.773], ["Ga", 0.1437, 0.1187, 0.8761], ["Ga", 0.1418, 0.9995, 0.9421], ["Ga", 0.1713, 0.487, 0.6432], ["O", 0.3004, 0.8669, 0.8183], ["O", 0.1294, 0.2729, 0.7158], ["Ga", 0.0314, 0.4795, 0.7824], ["O", 0.8362, 0.6525, 0.9606], ["Ga", 0.6802, 0.156, 0.704], ["Ga", 0.3915, 0.289, 0.7456], ["O", 0.7219, 0.1394, 0.906], ["O", 0.2819, 0.1178, 0.7257], ["Ga", 0.3438, 0.3305, 0.6427], ["O", 0.5054, 0.4974, 0.9654], ["O", 0.6955, 0.1524, 0.6646], ["O", 0.8437, 0.6658, 0.6192], ["O", 0.281, 0.3929, 0.8221], ["Ga", 0.5812, 0.3547, 0.7988], ["O", 0.5043, 0.5176, 0.861], ["O", 0.8275, 0.1553, 0.6199], ["O", 0.8216, 0.945, 0.9179], ["O", 0.0092, 0.5103, 0.9624], ["O", 0.8007, 0.3219, 0.7222], ["Ga", 0.008, 0.1569, 0.644], ["Ga", 0.6915, 0.5106, 0.6422], ["O", 0.0048, 0.8275, 0.9206], ["Ga", 0.5119, 0.8038, 0.7016], ["O", 0.448, 0.9515, 0.8707], ["Ga", 0.7887, 0.3514, 0.8312], ["Ga", 0.2698, 0.4495, 0.7036], ["O", 0.9285, 0.5397, 0.7637], ["Ga", 0.8488, 0.8291, 0.6436], ["O", 0.9641, 0.9897, 0.865], ["O", 0.828, 0.1178, 0.7122], ["O", 0.5318, 0.205, 0.7042], ["Sn", 0.3834, 0.5219, 0.7885], ["Ga", 0.6719, 0.6114, 0.8349], ["Sn", 0.823, 0.1794, 0.7912], ["Ga", 0.9978, 0.3391, 0.9531], ["O", 0.5914, 0.3982, 0.9142], ["O", 0.016, 0.5011, 0.6207], ["O", 0.3213, 0.1677, 0.9596], ["O", 0.3116, 0.4672, 0.6642], ["O", 0.4865, 0.7205, 0.8072], ["Ga", 0.796, 0.8591, 0.8829], ["O", 0.0639, 0.088, 0.8065], ["Ga", 0.8327, 0.9617, 0.7023]]}, "structure_after_r2scan": {"lattice_angstrom": [[9.567, 5.524, 0.0], [-9.567, 5.524, 0.0], [0.0, 0.0, 48.167]], "sites_fractional": [["Ga", 0.0025, 0.5022, 0.5817], ["Ga", 0.1692, 0.8345, 0.5822], ["Ga", 0.001, 0.0034, 0.5823], ["Ga", 0.1673, 0.3328, 0.5822], ["Ga", 0.3343, 0.6669, 0.5827], ["Ga", 0.3324, 0.168, 0.5841], ["Ga", 0.4983, 0.5023, 0.5815], ["Ga", 0.6674, 0.8357, 0.5812], ["Ga", 0.5003, 0.9994, 0.5833], ["Ga", 0.6689, 0.3367, 0.5825], ["Ga", 0.8358, 0.6682, 0.5813], ["Ga", 0.8329, 0.1667, 0.5814], ["N", 0.1691, 0.6683, 0.569], ["N", 0.3355, 0.0033, 0.5701], ["N", 0.1676, 0.1677, 0.5689], ["N", 0.3313, 0.5005, 0.5687], ["N", 0.4991, 0.8329, 0.5688], ["N", 0.4999, 0.3343, 0.5701], ["N", 0.6676, 0.6678, 0.569], ["N", 0.8342, 0.0014, 0.5686], ["N", 0.6655, 0.1675, 0.5696], ["N", 0.8364, 0.5019, 0.5685], ["N", 0.0032, 0.8371, 0.5694], ["N", 0.0006, 0.3339, 0.5692], ["Ga", 0.1673, 0.667, 0.5286], ["Ga", 0.334, 0.001, 0.5292], ["Ga", 0.167, 0.1669, 0.5287], ["Ga", 0.3327, 0.5002, 0.5284], ["Ga", 0.4995, 0.8332, 0.5286], ["Ga", 0.4996, 0.333, 0.5291], ["Ga", 0.6668, 0.6668, 0.5284], ["Ga", 0.8337, 0.0002, 0.5283], ["Ga", 0.666, 0.1666, 0.5289], ["Ga", 0.8338, 0.5002, 0.5283], ["Ga", 0.0007, 0.8342, 0.5287], ["Ga", 0.0004, 0.3335, 0.5286], ["N", 0.0, 0.5, 0.5153], ["N", 0.1667, 0.8333, 0.5153], ["N", 0.0, 0.0, 0.5153], ["N", 0.1667, 0.3333, 0.5153], ["N", 0.3333, 0.6667, 0.5153], ["N", 0.3333, 0.1667, 0.5153], ["N", 0.5, 0.5, 0.5153], ["N", 0.6667, 0.8333, 0.5153], ["N", 0.5, 0.0, 0.5153], ["N", 0.6667, 0.3333, 0.5153], ["N", 0.8333, 0.6667, 0.5153], ["N", 0.8333, 0.1667, 0.5153], ["Ga", 0.0, 0.5, 0.4747], ["Ga", 0.1667, 0.8333, 0.4747], ["Ga", 0.0, 0.0, 0.4747], ["Ga", 0.1667, 0.3333, 0.4747], ["Ga", 0.3333, 0.6667, 0.4747], ["Ga", 0.3333, 0.1667, 0.4747], ["Ga", 0.5, 0.5, 0.4747], ["Ga", 0.6667, 0.8333, 0.4747], ["Ga", 0.5, 0.0, 0.4747], ["Ga", 0.6667, 0.3333, 0.4747], ["Ga", 0.8333, 0.6667, 0.4747], ["Ga", 0.8333, 0.1667, 0.4747], ["N", 0.1667, 0.6667, 0.4614], ["N", 0.3333, 1.0, 0.4614], ["N", 0.1667, 0.1667, 0.4614], ["N", 0.3333, 0.5, 0.4614], ["N", 0.5, 0.8333, 0.4614], ["N", 0.5, 0.3333, 0.4614], ["N", 0.6667, 0.6667, 0.4614], ["N", 0.8333, 1.0, 0.4614], ["N", 0.6667, 0.1667, 0.4614], ["N", 0.8333, 0.5, 0.4614], ["N", 0.0, 0.8333, 0.4614], ["N", 1.0, 0.3333, 0.4614], ["Ga", 0.1667, 0.6667, 0.4207], ["Ga", 0.3333, 1.0, 0.4207], ["Ga", 0.1667, 0.1667, 0.4207], ["Ga", 0.3333, 0.5, 0.4207], ["Ga", 0.5, 0.8333, 0.4207], ["Ga", 0.5, 0.3333, 0.4207], ["Ga", 0.6667, 0.6667, 0.4207], ["Ga", 0.8333, 1.0, 0.4207], ["Ga", 0.6667, 0.1667, 0.4207], ["Ga", 0.8333, 0.5, 0.4207], ["Ga", 0.0, 0.8333, 0.4207], ["Ga", 1.0, 0.3333, 0.4207], ["N", 0.0, 0.5, 0.4075], ["N", 0.1667, 0.8333, 0.4075], ["N", 0.0, 0.0, 0.4075], ["N", 0.1667, 0.3333, 0.4075], ["N", 0.3333, 0.6667, 0.4075], ["N", 0.3333, 0.1667, 0.4075], ["N", 0.5, 0.5, 0.4075], ["N", 0.6667, 0.8333, 0.4075], ["N", 0.5, 0.0, 0.4075], ["N", 0.6667, 0.3333, 0.4075], ["N", 0.8333, 0.6667, 0.4075], ["N", 0.8333, 0.1667, 0.4075], ["Ga", 0.0, 0.5, 0.3668], ["Ga", 0.1667, 0.8333, 0.3668], ["Ga", 0.0, 0.0, 0.3668], ["Ga", 0.1667, 0.3333, 0.3668], ["Ga", 0.3333, 0.6667, 0.3668], ["Ga", 0.3333, 0.1667, 0.3668], ["Ga", 0.5, 0.5, 0.3668], ["Ga", 0.6667, 0.8333, 0.3668], ["Ga", 0.5, 0.0, 0.3668], ["Ga", 0.6667, 0.3333, 0.3668], ["Ga", 0.8333, 0.6667, 0.3668], ["Ga", 0.8333, 0.1667, 0.3668], ["N", 0.1667, 0.6667, 0.3535], ["N", 0.3333, 1.0, 0.3535], ["N", 0.1667, 0.1667, 0.3535], ["N", 0.3333, 0.5, 0.3535], ["N", 0.5, 0.8333, 0.3535], ["N", 0.5, 0.3333, 0.3535], ["N", 0.6667, 0.6667, 0.3535], ["N", 0.8333, 1.0, 0.3535], ["N", 0.6667, 0.1667, 0.3535], ["N", 0.8333, 0.5, 0.3535], ["N", 0.0, 0.8333, 0.3535], ["N", 1.0, 0.3333, 0.3535], ["H", 0.3333, 1.0, 0.3324], ["H", 0.1667, 0.1667, 0.3324], ["H", 0.3333, 0.5, 0.3324], ["H", 0.5, 0.8333, 0.3324], ["H", 0.6667, 0.6667, 0.3324], ["H", 0.6667, 0.1667, 0.3324], ["H", 0.8333, 0.5, 0.3324], ["H", 0.0, 0.8333, 0.3324], ["H", 1.0, 0.3333, 0.3324], ["Ga", 0.0028, 0.5066, 0.0016], ["Ga", 0.1692, 0.8358, 0.9989], ["Ga", 0.9964, 0.9964, 0.0009], ["Ga", 0.17, 0.332, 0.9989], ["Ga", 0.334, 0.6645, 1.0], ["Ga", 0.3328, 0.1653, 0.9987], ["Ga", 0.4996, 0.4981, 0.0033], ["Ga", 0.6648, 0.8316, 0.0013], ["Ga", 0.5043, 0.9982, 0.9974], ["Ga", 0.6616, 0.3305, 1.0], ["Ga", 0.8328, 0.6637, 0.0001], ["Ga", 0.8289, 0.1641, 0.0005], ["N", 0.1699, 0.6712, 0.0133], ["N", 0.3372, 0.0009, 0.0117], ["N", 0.1655, 0.1638, 0.0127], ["N", 0.3308, 0.4964, 0.0143], ["N", 0.4995, 0.8322, 0.0137], ["N", 0.4957, 0.3286, 0.0142], ["N", 0.6691, 0.6669, 0.014], ["N", 0.8317, 0.9995, 0.0137], ["N", 0.6652, 0.1668, 0.0133], ["N", 0.831, 0.4974, 0.0133], ["N", 0.9998, 0.8298, 0.0134], ["N", 0.0009, 0.3343, 0.0122], ["Ga", 0.1678, 0.6682, 0.0538], ["Ga", 0.3345, 0.0004, 0.0528], ["Ga", 0.1672, 0.1668, 0.0534], ["Ga", 0.3322, 0.4994, 0.0542], ["Ga", 0.4997, 0.8337, 0.0537], ["Ga", 0.499, 0.3318, 0.0542], ["Ga", 0.6677, 0.6673, 0.0543], ["Ga", 0.8332, 0.0001, 0.054], ["Ga", 0.6658, 0.1663, 0.0536], ["Ga", 0.8325, 0.4995, 0.0539], ["Ga", 0.0003, 0.8325, 0.0537], ["Ga", 0.0004, 0.3333, 0.0534], ["N", 0.0, 0.5, 0.0672], ["N", 0.1667, 0.8333, 0.0672], ["N", 0.0, 0.0, 0.0672], ["N", 0.1667, 0.3333, 0.0672], ["N", 0.3333, 0.6667, 0.0672], ["N", 0.3333, 0.1667, 0.0672], ["N", 0.5, 0.5, 0.0672], ["N", 0.6667, 0.8333, 0.0672], ["N", 0.5, 0.0, 0.0672], ["N", 0.6667, 0.3333, 0.0672], ["N", 0.8333, 0.6667, 0.0672], ["N", 0.8333, 0.1667, 0.0672], ["Ga", 0.0, 0.5, 0.1078], ["Ga", 0.1667, 0.8333, 0.1078], ["Ga", 0.0, 0.0, 0.1078], ["Ga", 0.1667, 0.3333, 0.1078], ["Ga", 0.3333, 0.6667, 0.1078], ["Ga", 0.3333, 0.1667, 0.1078], ["Ga", 0.5, 0.5, 0.1078], ["Ga", 0.6667, 0.8333, 0.1078], ["Ga", 0.5, 0.0, 0.1078], ["Ga", 0.6667, 0.3333, 0.1078], ["Ga", 0.8333, 0.6667, 0.1078], ["Ga", 0.8333, 0.1667, 0.1078], ["N", 0.1667, 0.6667, 0.1211], ["N", 0.3333, 1.0, 0.1211], ["N", 0.1667, 0.1667, 0.1211], ["N", 0.3333, 0.5, 0.1211], ["N", 0.5, 0.8333, 0.1211], ["N", 0.5, 0.3333, 0.1211], ["N", 0.6667, 0.6667, 0.1211], ["N", 0.8333, 1.0, 0.1211], ["N", 0.6667, 0.1667, 0.1211], ["N", 0.8333, 0.5, 0.1211], ["N", 0.0, 0.8333, 0.1211], ["N", 1.0, 0.3333, 0.1211], ["Ga", 0.1667, 0.6667, 0.1618], ["Ga", 0.3333, 1.0, 0.1618], ["Ga", 0.1667, 0.1667, 0.1618], ["Ga", 0.3333, 0.5, 0.1618], ["Ga", 0.5, 0.8333, 0.1618], ["Ga", 0.5, 0.3333, 0.1618], ["Ga", 0.6667, 0.6667, 0.1618], ["Ga", 0.8333, 1.0, 0.1618], ["Ga", 0.6667, 0.1667, 0.1618], ["Ga", 0.8333, 0.5, 0.1618], ["Ga", 0.0, 0.8333, 0.1618], ["Ga", 1.0, 0.3333, 0.1618], ["N", 0.0, 0.5, 0.175], ["N", 0.1667, 0.8333, 0.175], ["N", 0.0, 0.0, 0.175], ["N", 0.1667, 0.3333, 0.175], ["N", 0.3333, 0.6667, 0.175], ["N", 0.3333, 0.1667, 0.175], ["N", 0.5, 0.5, 0.175], ["N", 0.6667, 0.8333, 0.175], ["N", 0.5, 0.0, 0.175], ["N", 0.6667, 0.3333, 0.175], ["N", 0.8333, 0.6667, 0.175], ["N", 0.8333, 0.1667, 0.175], ["Ga", 0.0, 0.5, 0.2157], ["Ga", 0.1667, 0.8333, 0.2157], ["Ga", 0.0, 0.0, 0.2157], ["Ga", 0.1667, 0.3333, 0.2157], ["Ga", 0.3333, 0.6667, 0.2157], ["Ga", 0.3333, 0.1667, 0.2157], ["Ga", 0.5, 0.5, 0.2157], ["Ga", 0.6667, 0.8333, 0.2157], ["Ga", 0.5, 0.0, 0.2157], ["Ga", 0.6667, 0.3333, 0.2157], ["Ga", 0.8333, 0.6667, 0.2157], ["Ga", 0.8333, 0.1667, 0.2157], ["N", 0.1667, 0.6667, 0.229], ["N", 0.3333, 1.0, 0.229], ["N", 0.1667, 0.1667, 0.229], ["N", 0.3333, 0.5, 0.229], ["N", 0.5, 0.8333, 0.229], ["N", 0.5, 0.3333, 0.229], ["N", 0.6667, 0.6667, 0.229], ["N", 0.8333, 1.0, 0.229], ["N", 0.6667, 0.1667, 0.229], ["N", 0.8333, 0.5, 0.229], ["N", 0.0, 0.8333, 0.229], ["N", 1.0, 0.3333, 0.229], ["H", 0.3333, 1.0, 0.2501], ["H", 0.1667, 0.1667, 0.2501], ["H", 0.3333, 0.5, 0.2501], ["H", 0.5, 0.8333, 0.2501], ["H", 0.6667, 0.6667, 0.2501], ["H", 0.6667, 0.1667, 0.2501], ["H", 0.8333, 0.5, 0.2501], ["H", 0.0, 0.8333, 0.2501], ["H", 1.0, 0.3333, 0.2501], ["Ga", 0.8633, 0.3344, 0.9005], ["O", 0.5536, 0.5282, 0.8021], ["O", 0.5339, 0.0005, 0.9605], ["O", 0.1729, 0.6695, 0.6626], ["Sn", 0.3818, 0.0516, 0.8387], ["Ga", 0.3399, 0.8395, 0.6425], ["O", 0.4982, 0.8022, 0.9157], ["O", 0.3133, 0.6464, 0.8571], ["Ga", 0.6677, 0.0032, 0.642], ["O", 0.6312, 0.3396, 0.9627], ["Ga", 0.6585, 0.6671, 0.7342], ["O", 0.1923, 0.6975, 0.9053], ["Ga", 0.3635, 0.7799, 0.8884], ["O", 0.2144, 0.8326, 0.7179], ["O", 0.2464, 0.0996, 0.853], ["O", 0.6556, 0.8953, 0.8675], ["O", 0.6596, 0.6665, 0.9221], ["O", 0.5214, 0.3877, 0.6607], ["O", 0.8514, 0.5184, 0.6611], ["O", 0.9825, 0.9693, 0.9632], ["Ga", 0.7629, 0.448, 0.7447], ["Sn", 0.4815, 0.645, 0.9413], ["Ga", 0.184, 0.6715, 0.7036], ["Ga", 0.3106, 0.4714, 0.8572], ["O", 0.5224, 0.9836, 0.7109], ["O", 0.4122, 0.4175, 0.7151], ["O", 0.336, 0.6625, 0.6221], ["O", 0.7148, 0.0055, 0.7722], ["O", 0.0202, 0.3426, 0.9157], ["O", 0.8271, 0.298, 0.8645], ["O", 0.218, 0.5889, 0.7917], ["O", 0.6681, 0.824, 0.9625], ["O", 0.9421, 0.3809, 0.8141], ["O", 0.1606, 0.1351, 0.9147], ["O", 0.6955, 0.3651, 0.6203], ["Ga", 0.1788, 0.0092, 0.6455], ["O", 0.5698, 0.359, 0.7592], ["O", 0.7546, 0.688, 0.8704], ["Ga", 0.8354, 0.8161, 0.9411], ["O", 0.3337, 0.6478, 0.9629], ["Sn", 0.358, 0.0185, 0.7058], ["O", 0.6794, 0.678, 0.657], ["O", 0.834, 0.9964, 0.6616], ["O", 0.1865, 0.3151, 0.8774], ["O", 0.0114, 0.8432, 0.6576], ["O", 0.0972, 0.4881, 0.7114], ["Ga", 0.9026, 0.9975, 0.8284], ["O", 0.699, 0.5373, 0.7176], ["O", 0.6904, 0.2695, 0.7954], ["O", 0.3492, 0.6592, 0.7081], ["O", 0.7052, 0.4694, 0.829], ["Ga", 0.5201, 0.6786, 0.6404], ["O", 0.7681, 0.8099, 0.8187], ["O", 0.7841, 0.7754, 0.7596], ["O", 0.8326, 0.1725, 0.9618], ["O", 0.3097, 0.1704, 0.6223], ["O", 0.3147, 0.9783, 0.6647], ["Ga", 0.2353, 0.224, 0.8082], ["O", 0.4846, 0.509, 0.6198], ["O", 0.1663, 0.1611, 0.6654], ["O", 0.5013, 0.9761, 0.6213], ["O", 0.0068, 0.3301, 0.6594], ["Ga", 0.3218, 0.7275, 0.821], ["O", 0.7927, 0.0857, 0.8278], ["O", 0.8779, 0.5001, 0.9162], ["O", 0.1696, 0.3313, 0.621], ["Sn", 0.6647, 0.0752, 0.8649], ["O", 0.3721, 0.4509, 0.9203], ["Ga", 0.1823, 0.3201, 0.9178], ["Ga", 0.737, 0.4853, 0.9396], ["Ga", 0.452, 0.3395, 0.9432], ["O", 0.9958, 0.0113, 0.621], ["Ga", 0.5513, 0.3941, 0.6977], ["O", 0.1681, 0.8505, 0.9602], ["O", 0.146, 0.3224, 0.9603], ["O", 0.5054, 0.6509, 0.7561], ["Ga", 0.6026, 0.5472, 0.8917], ["Sn", 0.6644, 0.8144, 0.784], ["O", 0.9715, 0.312, 0.7638], ["Ga", 0.0136, 0.6814, 0.6447], ["Sn", 0.0593, 0.6854, 0.9325], ["O", 0.9828, 0.9646, 0.7098], ["O", 0.1798, 0.8309, 0.6208], ["O", 0.5864, 0.1772, 0.8441], ["O", 0.6662, 0.8065, 0.7089], ["Sn", 0.8376, 0.3391, 0.6441], ["O", 0.3954, 0.2028, 0.8082], ["O", 0.669, 0.8423, 0.6197], ["Sn", 0.6712, 0.9918, 0.9362], ["Ga", 0.1329, 0.1305, 0.7061], ["Ga", 0.9647, 0.3107, 0.7251], ["O", 0.5075, 0.8288, 0.6618], ["O", 0.2923, 0.3307, 0.7723], ["Ga", 0.1347, 0.1226, 0.8763], ["Ga", 0.137, 0.0004, 0.9418], ["Ga", 0.1708, 0.4967, 0.643], ["O", 0.3033, 0.8784, 0.8173], ["O", 0.127, 0.2856, 0.7158], ["Ga", 0.0251, 0.4882, 0.7828], ["O", 0.8339, 0.654, 0.9606], ["Ga", 0.6786, 0.1684, 0.7038], ["Ga", 0.3899, 0.3003, 0.7456], ["O", 0.7133, 0.1415, 0.9066], ["O", 0.2798, 0.1292, 0.7257], ["Ga", 0.3434, 0.3412, 0.6427], ["O", 0.5032, 0.4984, 0.9655], ["O", 0.6946, 0.1633, 0.6644], ["O", 0.8445, 0.6738, 0.6195], ["O", 0.2735, 0.4009, 0.8217], ["Ga", 0.5741, 0.3602, 0.7992], ["O", 0.4968, 0.5205, 0.861], ["O", 0.8283, 0.164, 0.6201], ["O", 0.8152, 0.9461, 0.918], ["O", 0.0095, 0.5136, 0.9626], ["O", 0.799, 0.3361, 0.7214], ["Ga", 0.0066, 0.1672, 0.6441], ["Ga", 0.6923, 0.5201, 0.6427], ["O", 0.0005, 0.829, 0.9204], ["Ga", 0.5106, 0.8163, 0.7015], ["O", 0.437, 0.9529, 0.8713], ["Ga", 0.778, 0.3544, 0.832], ["Ga", 0.2676, 0.4616, 0.7036], ["O", 0.9193, 0.5474, 0.7648], ["Ga", 0.8467, 0.8402, 0.6436], ["O", 0.9545, 0.9972, 0.865], ["O", 0.8258, 0.1297, 0.7122], ["O", 0.5298, 0.217, 0.7041], ["Sn", 0.3781, 0.5314, 0.7885], ["Ga", 0.6657, 0.6181, 0.8347], ["Sn", 0.8181, 0.1881, 0.7915], ["Ga", 0.9923, 0.3404, 0.9531], ["O", 0.5864, 0.3996, 0.9137], ["O", 0.0153, 0.506, 0.6207], ["O", 0.318, 0.1689, 0.9593], ["O", 0.3117, 0.4786, 0.6641], ["O", 0.481, 0.7291, 0.8071], ["Ga", 0.7876, 0.8644, 0.8826], ["O", 0.0508, 0.1037, 0.8065], ["Ga", 0.831, 0.9731, 0.7027]]}, "definitions": "The barrier for holes is the channel's valence edge less the insulator's, and that for electrons is the insulator's conduction edge less the channel's. By our own rule, the glass's valence edge passes over one filled level for every 20 anions, which in oxides usually puts it 0.2 to 0.7 eV under the highest, and with nitrogen can put it further. Its conduction edge passes over up to as many empty levels that are spread over fewer than ten atoms.", "run_times": ["r²SCAN and HSE06 on the channel's crystal (4 atoms): 11 s on 16 vCPUs (Intel Xeon).", "melt, quench and vibrations of the glass with PET-MAD, 6 runs (117 atoms): 2,495 to 3,438 s each on 4 vCPUs (AMD EPYC).", "r²SCAN relaxation of the glass in the DFT code, 6 runs (117 atoms): 201 to 480 s each on 16 vCPUs (AMD EPYC, Intel Xeon).", "levels of the glass in the DFT code, once with HSE06 and twice with dielectric-dependent PBE0, 6 runs (117 atoms): 393 to 730 s each on 16 vCPUs (AMD EPYC, Intel Xeon).", "melt and quench of the insulator on the channel with PET-MAD, 10 runs (307 atoms): 1,195 to 2,405 s each on 16 vCPUs (AMD EPYC, Intel Xeon).", "r²SCAN relaxation of the stack in the DFT code, 10 runs (397 atoms): 407 to 782 s each on 16 vCPUs (AMD EPYC, Intel Xeon)."]}